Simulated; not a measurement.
{"formula": "Sc3S2", "space_group": "R-3m", "property": "band gap", "method": {"name": "HSE06, without phonons or spin–orbit coupling", "program": "dft", "known_error": "In our tests HSE06 left no gap in two magnets that are measured to have one of about 1 eV or more."}, "notes": ["The calculation keeps the crystal's symmetry, so it could miss a gap that needs orbitals or charges to order, or atoms to pair."], "caution": "The crystal's structure or ground state is in some doubt; see the notes after the results.", "structure": {"cell": {"a": 3.587, "c": 26.321}, "sites": [["Sc", "3a", 0, 0, 0], ["Sc", "6c", 0, 0, 0.2157], ["S", "6c", 0, 0, 0.392]], "relaxed_in": "r²SCAN", "starting_structure": "a calculated one from the Alexandria database"}, "values": {"band_gap_eV": 0.0, "sizes_of_the_largest_moments_within_atomic_spheres_μB": {"Sc": 0.19}}, "ground_state": {"method": "r²SCAN", "program": "dft", "energy_above_hull_meV_per_atom": 9, "band_gap_eV": 0.0, "magnetic_order": "ferromagnetic"}, "notes_on_the_results": {"notes": ["Neither spin has a gap at the Fermi level in HSE06.", "The remaining notes are on the crystal's structure and ground state.", "DFT often gives a metal weak moments that the real one lacks, so this one's may not be real."]}, "run_times": {"this_property": ["HSE06 single point with band energies (5 atoms, 169 k-points, bands at 9 k-points, spin-polarised): 2.8 min on 16 vCPUs (AMD EPYC)."]}}